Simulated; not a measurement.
{"formula": "Fe2Ni9Rh", "space_group": "P4/mmm", "property": "plasma frequency and Fermi velocity", "method": {"name": "r²SCAN", "program": "The DFT code and BoltzTraP2 26.3.1", "known_error": "In our tests on 28 metals, its plasma frequencies missed the measured ones by 13% in the median and were mostly too high, most of all in the magnets Fe and FeSn, at 1.7 and 2.6 times the measured."}, "notes": ["BoltzTraP2 interpolated the bands from 2356 irreducible k-points. The sums over the Fermi surface are at 300 K, without spin–orbit coupling. The plasma frequency is Drude's, unscreened. All electrons are taken to have one mean free path λ, which isn't calculated. Correlations that make electrons heavier are left out.", "These are the figures of the magnetic order that is given, and can change much with that order.", "The remaining notes are on the crystal's structure and ground state.", "r²SCAN puts the magnetic metals Cr, Fe and Co too low in energy beside many of their compounds, so one that has been made can seem unstable, most of all where that element is among its competing phases.", "r²SCAN can give a metal moments that are too large, or that the real one lacks, and can choose the wrong order."], "caution": "The crystal's structure or ground state is in some doubt; see the notes after the results.", "values": {"plasma_frequency_eV": 5.79, "rms_fermi_velocity_1e5_m_per_s": 4.02, "resistivity_times_mean_free_path_1e-16_ohm_m2": 8.52, "lowest_plasma_frequency_eV": 5.64, "highest_plasma_frequency_eV": 5.86, "resistivity_times_mean_free_path_along_best_axis_1e-16_ohm_m2": 7.91, "resistivity_times_mean_free_path_along_worst_axis_1e-16_ohm_m2": 10.1, "spin_polarisation_of_current_percent": 65}, "structure": {"cell": {"a": 3.539, "c": 10.621}, "sites": [["Fe", "2g", 0, 0, 0.3359], ["Ni", "1c", 0.5, 0.5, 0], ["Ni", "2e", 0, 0.5, 0.5], ["Ni", "2h", 0.5, 0.5, 0.3357], ["Ni", "4i", 0, 0.5, 0.1722], ["Rh", "1a", 0, 0, 0]], "relaxed_in": "r²SCAN", "starting_structure": "a calculated one from the Alexandria database"}, "ground_state": {"method": "r²SCAN", "program": "dft", "energy_above_hull_meV_per_atom": 18, "magnetic_order": "ferromagnetic"}, "notes_on_the_results": {"notes": ["The plasma frequency is 5.86 eV in the ab plane and 5.64 along c, with a root mean square of 5.79.", "The resistivity times λ is 7.91 × 10⁻¹⁶ Ω m² in the ab plane and 10.1 along c, with a harmonic mean of 8.52.", "The mean plasma frequency is 5.25 eV for the majority spin and 2.43 eV for the minority spin, which add in squares. In these sums the two spins have 0.15 and 0.73 states per eV and atom, with root-mean-square velocities of 8.92 and 1.85 × 10⁵ m/s. With one relaxation time, the current's spin polarisation is 65%, in favour of the majority spin.", "The remaining notes are on the crystal's structure and ground state.", "The ground state leaves out spin–orbit coupling, which is strong on Rh, and can change or remove the moments, and with them the order and any gap."]}, "run_times": {"this_property": ["r²SCAN single point with band energies, 24 runs (12 atoms, 726 k-points, spin-polarised): from 13 s (bands at 60 k-points) to 86 s (bands at 294 k-points) on 16 vCPUs, summing to 13 min.", "BoltzTraP2, band interpolation and Boltzmann transport, 5 runs (12 atoms): from 60 s (27 bands, 164 irreducible k-points) to 87 s (27 bands, 2,356 irreducible k-points) on 4 vCPUs (Intel Xeon), summing to 5.8 min.", "Together these used 3.9 vCPU-hours."]}}